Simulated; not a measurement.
{"formula": "MnHf3Se8", "space_group": "R-3m", "property": "magnetocrystalline anisotropy and orbital moments", "method": {"name": "r²SCAN with spin–orbit coupling, in the projected form, by second variation, summed by tetrahedra", "program": "dft", "known_error": "On 20 ferromagnetic metals in our tests, given their measured structures and orders, it had the measured easy direction for 16 and the anisotropy constant within a factor of two for 10, but another order can reverse its sign. r²SCAN has no unique form for spins that can tilt. On 60 random magnets with small cells, in the DFT code but with smearing, older PAW data and coarser k-meshes, the spin–orbit part in its multicollinear form, which we trust less, differed from the projected form's by a median of 21%, and had the other sign for 6. In the projected form, second variation came within 10% of self-consistent runs for 56 of the 58 of those that had both."}, "notes": ["With so heavy an element, second variation can be a third off a self-consistent result.", "The anisotropy is for 0 K, and includes the dipolar energy. We haven't tested the orbital moments against measurements.", "An element's sites are numbered as they come in the structure.", "The remaining notes are on the crystal's structure and ground state.", "Without a U, r²SCAN+rVV10 can turn an insulating sulfide or selenide with moments into a metal, as r²SCAN did GaV₄S₈ in our tests, though most such metals had no gap in HSE06 either.", "r²SCAN+rVV10 can give a metal moments that are too large, or that the real one lacks, and can choose the wrong order."], "values": {"anisotropy_constant_MJ_per_m3": -0.13, "anisotropy_energy_meV_per_magnetic_atom": -0.24, "easy_plane_at_right_angles_to": "c", "direction_is_clear_of_the_k_point_error": true, "spin_magnetisation_T": 0.12, "orbital_moments_μB": {"spins along c": {"Mn": 0.031, "Se2": 0.007}, "spins along a": {"Mn": 0.03, "Se2": 0.007}}}, "structure": {"cell": {"a": 7.388, "c": 18.908}, "sites": [["Mn", "3a", 0, 0, 0], ["Hf", "9e", 0.5, 0, 0], ["Se", "6c", 0, 0, 0.25], ["Se", "18h", 0.1597, 0.8403, 0.081]], "relaxed_in": "r²SCAN+rVV10", "starting_structure": "a calculated one from the Alexandria database"}, "ground_state": {"method": "r²SCAN+rVV10", "program": "dft", "energy_above_hull_meV_per_atom": 50, "magnetic_order": "ferromagnetic"}, "notes_on_the_results": {"notes": ["Spin–orbit coupling is added to the collinear state by second variation. In r²SCAN the spin moments within atomic spheres are Mn 3.41, Se2 −0.06 μB.", "The spins lie in the plane at right angles to c. Along c they cost 0.242 meV per magnetic atom more, so K = −0.130 MJ/m³, to within about 0.012 from the k-points and how they are summed.", "In meV per magnetic atom, the energy along a less that along c is made of −0.206 from spin–orbit coupling in second variation with smearing, −0.035 from removing the smearing and −0.001 from the dipolar fields between the atoms (without a sample's shape). Half the change in each element's spin–orbit energy is Mn −0.041, Hf −0.017, Se −0.064. That splits what two elements cause together equally between them, and would add up to the first part if second order were exact. Here the shares add up to −0.123, which is far from it, so they are at best a rough guide to which element causes the anisotropy.", "Orbital moments are means over a site's atoms, projected on orthogonalised (Löwdin) atomic orbitals, in second variation, and positive where parallel to the atom's spin.", "The anisotropy field 2|K|/M would be 2.69 T, but no field, magnetic hardness or energy product is given as a value where μ₀M is under 0.2 T.", "The dipolar part is summed over the spin density of the run without spin–orbit coupling. It leaves out each atom's field on itself, taking an atom to be all the points that lie nearest to it.", "In its projected form, r²SCAN sees the spin density only along the direction that is being tested, so a tilt of the spins away from that direction has no exchange field.", "The finest k-mesh has 1,000 points. The directions' energies are summed on it by tetrahedra, which have no smearing but converge more slowly with the k-mesh. The density, the spin and orbital moments and the elements' shares have a Gaussian smearing of 0.1 eV. The PAW data and the cutoff, of 528 eV, are the defaults of the DFT code.", "The remaining notes are on the crystal's structure and ground state.", "The crystal's relaxation began in space group C2/m with 12 atoms in the primitive cell, and ended within 0.03 Å of the higher symmetry of space group R-3m."]}, "run_times": {"this_property": ["r²SCAN single point (12 atoms, 5×5×5 k-mesh, spin-polarised): 65 s on 4 vCPUs (Intel Xeon).", "NumPy and SciPy, dipolar sum over the spin density: 23 s on 4 vCPUs (Intel Xeon).", "r²SCAN single point with force-theorem magnetic anisotropy, continued from the converged state (12 atoms, 5×5×5 k-mesh, 10×10×10 k-mesh for the non-self-consistent bands, spin-polarised): 9.8 min on 4 vCPUs (Intel Xeon).", "Together these used 45 vCPU-minutes."]}}